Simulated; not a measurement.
{"formula": "La2Pd4GaAl3", "space_group": "P-4m2", "property": "Bader charges", "method": {"name": "r²SCAN, with Bader's analysis of the density", "program": "our DFT code", "known_error": "In our tests on over 100 crystals, our DFT code's and VASP's mean charges of an element differed by 0.01 e in the median, and by about 0.3 e at most, in perchlorates, where our DFT code's match a calculation with all the electrons."}, "notes": ["Sites are numbered by element in the order of the structure's list, and are given only where an element's atoms differ by 0.05 e or more.", "A Bader charge is not an oxidation state: in a salt it's usually smaller, and in an alloy it also counts how the atoms share the space.", "Our own script averages the atoms' charges, and gives any maximum of the density on a bond between two like atoms of a non-metal or metalloid to those atoms.", "Electrons between the atoms, as in an electride, count as an atom's unless the density has a maximum there."], "structure": {"cell": {"a": 4.437, "c": 10.005}, "sites": [["La", "2g", 0, 0.5, 0.25], ["Pd", "1a", 0, 0, 0], ["Pd", "1b", 0.5, 0.5, 0], ["Pd", "2g", 0, 0.5, 0.6303], ["Ga", "1c", 0.5, 0.5, 0.5], ["Al", "1d", 0, 0, 0.5], ["Al", "2g", 0, 0.5, 0.8805]], "relaxed_in": "r²SCAN", "starting_structure": "a calculated one from the Materials Project"}, "values": {"mean_charges_e": {"La": 1.57, "Pd": -1.86, "Ga": 0.07, "Al": 1.41}, "charges_of_unlike_sites_e": {"Pd1": -1.72, "Pd2": -1.72, "Pd3": -2.0, "Al1": 1.27, "Al2": 1.48}, "mean_basin_volumes_Å3": {"La": 22.1, "Pd": 26.6, "Ga": 16.8, "Al": 9.9}}, "ground_state": {"method": "r²SCAN", "program": "our DFT code", "energy_above_hull_meV_per_atom": 15, "magnetic_order": "none"}, "run_times": {"this_property": ["Our DFT code, r²SCAN single point with Bader charges (10 atoms, 432 k-points): 51 s on 4 vCPUs (AMD EPYC)."]}}